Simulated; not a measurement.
{"formula": "Ca2Pd3Sn4", "space_group": "Cmce", "property": "Mössbauer parameters", "of": {"nucleus": "119Sn"}, "method": {"name": "r²SCAN", "program": "dft", "known_error": "In our tests its isomer shifts missed 27 measured ones by 0.12 mm/s on average, and its splittings were typically a quarter off, and too large for tin(II)."}, "notes": ["The parameters are for atoms at rest. Velocities are for the γ ray of 23.87 keV. The splitting has the sign of eQVzz, for the excited level's tabulated quadrupole moment Q of −132 mb (Stone, IAEA, INDC(NDS)-0833, 2021). A site's number counts its element's sites in the structure's order.", "The isomer shift is against CaSnO₃ or SnO₂, from the density at the nucleus by a straight line that is fitted to the measured shifts of 27 sites. How well it ranks similar crystals hasn't been tested.", "Spin–orbit coupling is left out, which can move the gradients at and beside Sn. In our tests it moved some heavy elements' by next to nothing, and Bi's in Bi₂Se₃ by over half."], "values": {"sites": {"Sn1": {"isomer_shift_mm_per_s": 1.98, "quadrupole_splitting_mm_per_s": -0.98, "Vzz_1e21_V_per_m2": 11.7, "asymmetry": 0.32, "Vzz_axis": "at 51° to its shortest bond (to Pd)"}, "Sn2": {"isomer_shift_mm_per_s": 1.88, "quadrupole_splitting_mm_per_s": 0.87, "Vzz_1e21_V_per_m2": -9.92, "asymmetry": 0.6, "Vzz_axis": "at 69° to its shortest bond (to Pd)"}}, "mean_isomer_shift_mm_per_s": 1.93}, "structure": {"cell": {"a": 6.157, "b": 15.956, "c": 8.024}, "sites": [["Ca", "8f", 0, 0.1095, 0.4018], ["Pd", "4a", 0, 0, 0], ["Pd", "8e", 0.25, 0.2674, 0.25], ["Sn", "8e", 0.25, 0.4375, 0.25], ["Sn", "8f", 0, 0.1829, 0.019]], "relaxed_in": "r²SCAN", "starting_structure": "a calculated one from the Alexandria database"}, "ground_state": {"method": "r²SCAN", "program": "dft", "energy_above_hull_meV_per_atom": 45, "magnetic_order": "none"}, "notes_on_the_results": {"notes": ["By Löwdin's projections, Sn1's valence shell holds 1.42 s and 2.86 p electrons, of which the p orbital along the axis of Vzz holds 0.81 electrons, and the two across it 1.02 each on average; Sn2's valence shell holds 1.43 s and 2.82 p electrons, of which the p orbital along the axis of Vzz holds 1.04 electrons, and the two across it 0.89 each on average. These counts move charge from anions to cations, so they compare only between sites with like neighbours, and to about 0.03 electron. In our tests such counts followed large changes of a gradient, but not always those of about 10%. In a few test crystals an s electron was worth about +3.6 mm/s of shift, and a p electron −0.4."]}, "run_times": {"this_property": ["r²SCAN single point with electric field gradients, 2 runs (18 atoms): 28 s (240 k-points) and 52 s (480 k-points) on 16 vCPUs (Intel Xeon).", "r²SCAN single point (18 atoms, 240 k-points): 37 s on 16 vCPUs (Intel Xeon).", "Together these used 31 vCPU-minutes."]}}